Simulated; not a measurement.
{"formula": "Bi2Te3", "space_group": "R-3m", "property": "the electronic and static permittivities, Born charges and optical vibrations at Γ", "method": {"name": "the dielectric response, starting from the crystal as relaxed in revPBE+D3", "program": "our DFT code", "as_run": ["Our DFT code calculated the response to a field and the vibrations at Γ by perturbation theory in revPBE+D3, for the relaxed crystal. The k-mesh may be coarse for the vibrations. It wasn't refined further, since a small error in their forces would change the static permittivity by under 4%."], "in_general": "Perturbation theory gives the electronic permittivity and, except in most magnets, the Born charges. Where it can't take the ground state's functional, another stands in. Harmonic vibrations give the ions' part. Against measurements, r²SCAN's electronic permittivity was typically 5% off (HSE06's 2%), at worst 31% high or 66% low, and the top frequency 3%. Across 120 crystals, r²SCAN's static permittivity was typically 4% off below 20, and 21% above. Our DFT code gives the electrons' response and force constants. A repeat uses VASP. Our own scripts take slopes where runs give only forces or Berry phases, impose symmetry and sum rules, find the modes, and apply Gonze and Lee's formulas."}, "notes": ["Our DFT code calculated the response to a field and the vibrations at Γ by perturbation theory in revPBE+D3, for the relaxed crystal. The k-mesh may be coarse for the vibrations. It wasn't refined further, since a small error in their forces would change the static permittivity by under 4%."], "caution": "Some of these results are doubtful; see the notes after them.", "structure": {"cell": {"a": 4.352, "c": 30.057}, "sites": [["Bi", "6c", 0, 0, 0.4004], ["Te", "3a", 0, 0, 0], ["Te", "6c", 0, 0, 0.2084]], "relaxed_in": "revPBE+D3", "starting_structure": "a measured one from the Crystallography Open Database"}, "values": {"electronic_permittivity": null, "static_permittivity": null, "refractive_index": null, "birefringence": null, "lowest_optical_vibration_at_Γ_in_cm⁻¹": null, "highest_vibration_at_Γ_without_the_longitudinal_shift_in_cm⁻¹": null, "highest_vibration_at_Γ_with_the_longitudinal_shift_in_cm⁻¹": null}, "notes_on_the_results": {"notes": ["This tool's values are printed only as calculated, and are too unsure to count as results. In revPBE+D3 the least direct gap is only 0.28 eV, which is under the limit that we set for relying on the response to a field.", "Electronic permittivity ε∞, with the ions held: 45.23 in the plane of a and b and 37.21 along c, with a mean of 42.56. Well below the gap and above the vibrations, the mean gives a refractive index of 6.523, and the birefringence is 0.625, with the lower index for a field along c. In revPBE+D3, whose gaps are usually too narrow, the least direct gap is only 0.28 eV, and spin–orbit coupling is left out, so the index and the figures that follow from it may be far off.", "Born charges in e, as means over directions: Bi +7.02 (principal values +4.87, +8.09 and +8.09), Te1 −6.82, Te2 −3.61 (principal values −4.64, −4.64 and −1.56).", "Static permittivity, with the ions free and the cell held: 117 in the plane of a and b and 50.6 along c, with a mean of 95.2. Of the 52.6 that the ions add to the mean, 47.4 comes from the vibration at 74 cm⁻¹ (kinetic energy 57% Te and 43% Bi). The polar vibrations' mean frequency, weighted by what each adds and taken over inverse squares, is 76 cm⁻¹.", "Optical vibrations at Γ, without the longitudinal shift, in cm⁻¹: 44 (×2), 68, 74* (×2), 103* (×2), 108*, 115 (×2), 133*, 145. Those marked * are infrared-active. The lowest one's kinetic energy is 73% Bi and 27% Te, and the highest one's 56% Te and 44% Bi. With the field that a long polar wave brings, the polar vibrations reach 144 cm⁻¹ at most, so the highest frequency is still the 145 of one that isn't polar."], "on_the_method": {"caveats": ["This tool's values are printed only as calculated, and are too unsure to count as results.", "In revPBE+D3, whose gaps are usually too narrow, the least direct gap is only 0.28 eV, and spin–orbit coupling is left out, so the index and the figures that follow from it may be far off."]}}, "run_times": {"this_calculation": ["Our DFT code, revPBE+D3 DFPT Γ-point phonons, permittivity and Born charges with their ground state (5 atoms, 338 k-points, 10,000-point k-mesh for the field's response in a reduced basis): 92 min on 32 vCPUs (Intel Xeon).", "Our DFT code, revPBE+D3 DFPT permittivity and Born charges with their ground state (5 atoms, 968 k-points, 15,000-point k-mesh for the field's response in a reduced basis): 41 min on 32 vCPUs (AMD EPYC).", "Together these used 71 vCPU-hours."]}}